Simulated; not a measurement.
{"formula": "Ca2GeAs2", "space_group": "P2_1/c", "property": "spin–orbit splittings at the band edges", "method": {"name": "r²SCAN with spin–orbit coupling", "program": "dft", "known_error": "In our tests on 11 semiconductors with no atom heavier than tellurium, r²SCAN's split-off energies were typically 5% under the measured ones (in Carrier and Wei, arXiv:cond-mat/0403409), while its gaps are usually too narrow, and its spin splittings have had only one test against measurement (Sakano et al., arXiv:1205.3005)."}, "notes": ["The bands, and so the gap, were made self-consistent with spin–orbit coupling, with no atom moved.", "The crystal has an inversion, which with time reversal keeps every level twofold, so no band's spins are split.", "Coordinates of k are in the reciprocal axes of the conventional cell."], "structure": {"cell": {"a": 8.102, "b": 8.812, "c": 7.094, "beta": 105.52}, "sites": [["Ca", "4e", 0.0015, 0.1313, 0.2509], ["Ca", "4e", 0.4675, 0.1637, 0.102], ["Ge", "4e", 0.3556, 0.5487, 0.9862], ["As", "4e", 0.2246, 0.1122, 0.6765], ["As", "4e", 0.2423, 0.6171, 0.6512]], "relaxed_in": "r²SCAN", "starting_structure": "a guess, made by putting other elements into another crystal's structure, and relaxing or resizing it with learned potentials"}, "values": {"r²SCAN_gap_without_the_coupling_eV": 0.65, "r²SCAN_gap_with_the_coupling_eV": 0.64, "valence_top_at": "near k = (0, 0.46, 0)", "conduction_bottom_at": "near k = (0.18, 0, 0.41)", "valence_spin_splitting_meV": 0, "valence_spin_splitting_coefficient_α_eV_Å": 0, "conduction_spin_splitting_meV": 0, "conduction_spin_splitting_coefficient_α_eV_Å": 0}, "ground_state": {"method": "r²SCAN", "program": "dft", "energy_above_hull_meV_per_atom": 56, "magnetic_order": "none"}, "notes_on_the_results": {"notes": ["Without the coupling, neither edge is a threefold level that lies clear of the other bands, so no split-off energy is given.", "The remaining notes are on the crystal's structure and ground state.", "At its size, the gap in r²SCAN is typically 20 to 40% too narrow, by our tests, and can be under half the real one."]}, "run_times": {"this_property": ["r²SCAN+SOC single point with band energies (20 atoms, 36 k-points, with a search for the band edges over many further k-points): 31 s on 16 vCPUs (AMD EPYC)."]}}